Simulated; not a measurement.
{"formula": "BiCoSe2", "space_group": "R-3m", "property": "relaxed structure and formation energy", "method": {"name": "r²SCAN", "program": "our DFT code", "known_error": "On compounds other than oxides and halides in our tests, it missed measured formation enthalpies by 0.06 eV per atom and volumes by 1.6% on average. Its competing phases and elements may have used any of our builds. Put on one zero, their energies agreed within 0.13 meV per atom in nine of ten, but about one magnetic run in fifty ended in another state."}, "notes": ["A learned potential took the relaxation's first steps, and DFT finished it. No distortion of lower symmetry was looked for, except any that an order of spins or orbitals brings, so the crystal may be unstable against one.", "The values with spin–orbit coupling rest on a further run, with no atom moved. All the others leave it out. In our tests on six compounds, our DFT code and VASP differed by 0.01 eV per atom on average in the coupling's effect on the formation energy.", "The hull is built from a list of measured and predicted phases of these elements, in the same method. Most of those were relaxed by a learned potential and then loosely by DFT, which in a few left the potential's cell as it was.", "In our tests the cohesive energies of 22 transition metals missed by 0.4 eV per atom on average, and a compound carries its elements' errors in proportion.", "Without spin–orbit coupling, which lowers free atoms of Tl, Pb, Bi and Po, the cohesive energy is too high.", "The states at the Fermi level are averaged over about 0.1 eV.", "Our list of phases has no other structure of this formula, so none was compared.", "r²SCAN puts the magnetic metals Cr, Fe and Co too low in energy beside many of their compounds, so this crystal's energy above the hull may be too high."], "values": {"formation_energy_eV_per_atom": -0.276, "energy_above_hull_meV_per_atom": 69, "cohesive_energy_eV_per_atom": 3.29, "band_gap_eV": 0.0, "states_at_fermi_level_per_eV_per_atom": 0.16, "unenhanced_sommerfeld_coefficient_mJ_per_K2_per_mol_of_atoms": 0.38, "density_g_per_cm3": 7.84, "volume_Å3_per_atom": 22.55, "magnetic_order": "none", "formation_energy_with_spin_orbit_eV_per_atom": -0.266, "band_gap_with_spin_orbit_eV": 0.0, "states_at_fermi_level_with_spin_orbit_per_eV_per_atom": 0.25, "dimensions_of_bonding": 3, "is_polar": false, "nearest_neighbours_Å": {"Co–Se": 2.38, "Bi–Se": 2.95}, "neighbours": {"Bi": "2 Se at 2.95 Å (180° apart) and 6 Bi at 3.54 Å", "Co": "6 Se at 2.38 Å [CoSe₆ octahedron, angles 84 to 96°]", "Se": "3 Co at 2.38 Å and 1 Bi at 2.95 Å"}, "shortest_distances_of_other_pairs_Å": {"Co–Co": 3.54}, "lowest_mixture_of_other_formulas": [{"formula": "Bi2Se3", "space_group": "R-3m", "share_of_atoms": 0.625, "formation_energy_eV_per_atom": -0.431, "structure_is_from": "the Materials Project"}, {"formula": "CoSe", "space_group": "F-43m", "share_of_atoms": 0.25, "formation_energy_eV_per_atom": -0.304, "structure_is_by_analogy": true}, {"formula": "Co", "share_of_atoms": 0.125}], "energy_above_that_mixture_meV_per_atom": 69}, "structure": {"cell": {"a": 3.537, "c": 24.978}, "sites": [["Bi", "3a", 0, 0, 0], ["Co", "3b", 0, 0, 0.5], ["Se", "6c", 0, 0, 0.1181]], "relaxed_in": "r²SCAN", "before_relaxation": {"source": "a calculated one from the Alexandria database", "space_group": "R-3m", "cell": {"a": 3.56, "c": 25.085}, "sites": [["Bi", "3a", 0, 0, 0], ["Co", "3b", 0, 0, 0.5], ["Se", "6c", 0, 0, 0.1187]]}}, "notes_on_the_results": {"notes": ["Through its 6 Se, Co shares edges with 6 Co. That count leaves out Bi.", "The formation energy is relative to rhombohedral Bi, ferromagnetic fcc Co (lower in r²SCAN than its usual form) and trigonal Se.", "No lower state came from starting with parallel or opposed spins."]}, "run_times": {"relaxation_and_ground_state": ["The learned potential PET-OMat, first guess at the structure, which DFT may not use (4 atoms): 11 s on 4 vCPUs (AMD EPYC).", "Our DFT code, r²SCAN single point, 11 runs: from 6 s (4 atoms, 100 k-points, spin-polarised) to 21 s (8 atoms, 200 k-points, spin-polarised, light settings) on 4 vCPUs (AMD EPYC), summing to 2.0 min.", "Our DFT code, r²SCAN single point, 2 runs (8 atoms, spin-polarised, light settings): 8 s (216 k-points) and 10 s (196 k-points) on 16 vCPUs (AMD EPYC).", "Our DFT code, r²SCAN relaxation (4 atoms, 512 k-points, 5 steps): 16 s on 4 vCPUs (AMD EPYC).", "Our DFT code, r²SCAN relaxation (4 atoms, 2,700 k-points, 4 steps): 14 s on 16 vCPUs (AMD EPYC).", "Our DFT code, r²SCAN single point with band energies (4 atoms, 578 k-points, bands at 267 k-points): 17 s on 4 vCPUs (AMD EPYC).", "Our DFT code, r²SCAN single point with density of states (4 atoms, 2,000 k-points): 19 s on 4 vCPUs (AMD EPYC).", "Our DFT code, r²SCAN+SOC single point with density of states (4 atoms, 2,000 k-points): 22 s on 16 vCPUs (AMD EPYC).", "Together these used 27 vCPU-minutes."]}}